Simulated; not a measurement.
{"formula": "Sb2Se3", "space_group": "Pnma", "property": "relaxed structure and ground state", "method": {"name": "vdW-DF2", "program": "VASP 6.6.1", "in_general": "The crystal is relaxed with density functional theory in VASP, a plane-wave PAW code, using vdW-DF2, a nonlocal van der Waals functional, with spin. DFT starts from a learned potential's guess (PET-MAD or PET-OMat) where that lies near the starting structure, and from the starting structure too where the guess goes far. A few collinear magnetic orders are tried wherever a moment survives, and the relaxation keeps the starting symmetry unless such an order lowers it. All this is at 0 K, for perfectly ordered crystals, without zero-point energy, spin–orbit coupling or a Hubbard U. VASP gives the energies, forces and stresses, and our own optimiser moves the atoms and the cell, with the stress corrected for the finite cutoff."}, "values": {"volume_Å3_per_atom": 32.86, "density_g_per_cm3": 4.86, "formation_energy_eV_per_atom": -0.238, "band_gap_eV": 0.77, "least_direct_gap_eV": 0.78, "magnetic_order": "none"}, "structure": {"cell": {"a": 12.883, "b": 4.184, "c": 12.195}, "sites": [["Sb", "4c", 0.039, 0.25, 0.1684], ["Sb", "4c", 0.3627, 0.25, 0.9587], ["Se", "4c", 0.0531, 0.25, 0.6298], ["Se", "4c", 0.2079, 0.25, 0.3088], ["Se", "4c", 0.3718, 0.25, 0.5517]], "relaxed_in": "vdW-DF2", "starting_structure": "a measured one from the Crystallography Open Database", "before_relaxation": {"space_group": "Pnma", "cell": {"a": 11.68, "b": 3.98, "c": 11.58}, "sites": [["Sb", "4c", 0.0305, 0.25, 0.172], ["Sb", "4c", 0.3522, 0.25, 0.9603], ["Se", "4c", 0.0534, 0.25, 0.6268], ["Se", "4c", 0.2132, 0.25, 0.3065], ["Se", "4c", 0.3698, 0.25, 0.5566]]}}, "measured": ["Measured at an unlisted temperature: a = 11.680 Å, b = 3.980 Å and c = 11.580 Å (Zeitschrift für anorganische und allgemeine Chemie 263, 280, 1953; COD 1537807). The relaxed volume is 22.1% larger. In the measured cell, the relaxed fractional coordinates put every atom within 0.13 Å of its measured place."], "notes_on_the_results": {"notes": ["Relaxed Sb₂Se₃: space group Pnma, 20 atoms in the primitive cell, 32.86 Å³ per atom, 4.86 g/cm³", "Neighbours: Sb1 has 6 Se (1 at 2.77, 2 at 2.78 and 3 at 3.44 Å) [SbSe₃ trigonal pyramid]. Sb2 has 5 Se (1 at 2.68, 2 at 2.92 and 2 at 3.15 Å) [SbSe₅ square pyramid]. Se1 has 5 Sb (1 at 2.68, 2 at 3.15 and 2 at 3.44 Å). Se2 has 3 Sb (1 at 2.77 and 2 at 2.92 Å). Se3 has 3 Sb (2 at 2.78 and 1 at 3.44 Å, the nearest two 98° apart).", "The strongest bonds, judged by their lengths, form chains, and the shortest contact between those is Sb–Se at 3.15 Å.", "DFT ends in this structure both from the starting structure and from a learned potential's guess.", "Formation energy: −0.238 eV per atom, from rhombohedral Sb (space group R-3m) and trigonal Se (space group P3_121).", "Magnetism: no moments survive from a start with parallel spins.", "Band gap (vdW-DF2): 0.77 eV, indirect, from a point near k = (0.02, 0, 0.21) to a point near k = (0.02, 0, 0.32). At their nearest, the two edges' k-points lie 0.06 Å⁻¹ apart. The least direct gap is 0.78 eV, at a point near k = (0, 0, 0.26). Here k is in the reciprocal axes of the conventional cell."]}, "run_times": {"this_calculation": ["VASP, vdW-DF2 single point, 2 runs (20 atoms, spin-polarised, light settings): 1.9 min (8 k-points) and 2.7 min (12 k-points) on 32 vCPUs (AMD EPYC).", "The learned potential PET-OMat, finite-difference Hessian to precondition DFT's relaxation, 4 runs (20 atoms): 10 to 12 s each on 4 vCPUs (AMD EPYC), summing to 43 s.", "VASP, vdW-DF2 relaxation, 4 runs (20 atoms): from 3.1 min (6 k-points, 3 steps) to 14 min (32 k-points, 4 steps) on 32 vCPUs (AMD EPYC), summing to 32 min.", "VASP, vdW-DF2 single point with band energies (20 atoms, 32 k-points, bands at 140 k-points): 23 min on 32 vCPUs (AMD EPYC).", "Together these used 32 vCPU-hours."]}}